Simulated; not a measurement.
{"title": "The binding of Al–Cl pairs in Mo", "host": {"structure": "body-centred cubic", "space_group": "Im-3m (229)", "sites_in_the_supercell": 108, "its_shortest_side_Å": 13.4}, "method": "Plane-wave PAW DFT in VASP 6.6.1, at 0 K and with no zero-point energy, in one periodic supercell of the ideal crystal. The learned potential PET-MAD proposed starts, and r²SCAN relaxed them. PBEsol and RPBE are single points on those structures, scaled to each one's own volume, and might themselves prefer others. All three share r²SCAN's corrections for a denser k-mesh and for elastic images. Relaxations were at a fixed lattice, at 420 eV on a 2×2×2 Γ-centred mesh. The pairs' began shaken, and any symmetry that they nearly ended with was then made exact. The guests' values are from final single points at 500 eV, on a 3×3×3 Γ-centred mesh, with Gaussian smearing of 0.2 eV extrapolated to none. The denser mesh is 5×5×5 Γ-centred, with r²SCAN's density held, so VASP warns of its stress and forces, which aren't used. The potential relaxed 24 placings of the pair, and r²SCAN 6 of those: the nearest few, and the potential's lowest. So a lower form, or a bound one further apart, can have been missed. Sites are compared without the correction for images, with a replaced atom going to the bulk. No run with a guest had spin.", "definitions": "A binding energy is the total energy of the two lone guests' cells, less that of the pair's cell and the perfect one, so it's positive where they attract. It's corrected for each cell's elastic energy with its periodic images, by point dipoles in an anisotropic continuum, from r²SCAN's stresses and stiffness in all three methods. Each guest is on the site that r²SCAN found lowest for it alone, of those listed as tried, and may shift in a pair. Only the lowest place of each sort is given, and another, such as a second kind of void, can lie within 0.03 eV. The host lacks only the atoms that the guests replace. No further vacancy, antisite or third guest takes part, and nothing precipitates, though any of those may lie far lower. Spins are collinear, with no spin–orbit coupling. A relaxation volume is that by which the free crystal would swell, and a moment is that in the atom's own sphere. A guest's neighbours are the host's atoms up to 0.35 Å beyond its nearest. A lone guest's offset of under 0.1 Å from its site may only be left from a shaken start.", "lab_check": "Pairs of two substitutional guests narrowly missed one of our marks against measurements. For five first-neighbour pairs of In in Cu and Ag, measured by perturbed angular correlation (tabulated by Baumvol et al., Phys. Rev. B 22, 5115), r²SCAN's mean error is 0.032 eV, or 29% of their mean binding, where the mark was 30%. But its mean error in their differences is 78% of the mean difference, where the mark was 70%. The sign is right in those five, and in five of six others of In in Ag (measured by Sternik and Królas). The sixth, In–Mn, attracts in the lab, while r²SCAN finds next to no binding. No other host, and no non-metal guest, was checked.", "known_errors": "The cell's size is probably the largest error. Going from 108 to 256 atoms moved r²SCAN's binding energy of the closest pair by 0.004 eV (2%) for Al–Al in Cu and 0.005 (10%) for Cu–Cu in Al, but by 0.08 (48%) for Ti–O in Al, whose greatest fell by 0.06 (60%). So one of under about 0.1 eV may be the cell's, even where the methods agree. Relaxing at the coarser settings can leave 0.02 eV, which is 20% of a weak binding of 0.1 eV. In five cases, denser meshes moved r²SCAN's by up to 0.024 eV (at most 14% of a case's largest), and the other two methods', with the shared correction, by up to 0.04 (at most 42%). In two, a higher cutoff with harder datasets moved them by up to 0.008 eV (5%). Those tests moved a lone guest's relaxation volume by up to 1.3 Å³ (20%). A harder search with the same potential, from another seed, found no lower pair in 6 of 6 cases. All these tests were in Al or Cu, but for one of the self-consistent mesh in Mo. Halving the smearing moves a binding energy by 0.005 eV on average (5% of a weak one), and by up to 0.025. No second code has repeated these values.", "host's_volume_per_atom_Å³": {"r²SCAN": 15.7, "PBEsol": 15.36, "RPBE": 16.04}, "lone_guests_in_r²SCAN": {"Al": {"site": "in place of Mo", "neighbours_Å": "8 Mo at 2.76", "off_its_site_Å": 0.0, "Bader_charge": 1.05, "relaxation_volume_Å³": -1.1, "principal_elastic_dipoles_eV": [-1.8, -1.8, -1.8]}, "Cl": {"site": "in place of Mo", "other_sites_tried_eV_above_it": {"between the sites": 3.0}, "neighbours_Å": "4 Mo at 2.52, 1 Mo at 2.83", "off_its_site_Å": 0.4, "Bader_charge": -0.79, "relaxation_volume_Å³": 1.0, "principal_elastic_dipoles_eV": [1.4, 1.8, 1.8]}}, "pairs": [{"distance_Å": 2.85, "binding_energy_eV": {"r²SCAN": -0.045, "PBEsol": -0.015, "RPBE": -0.029}, "of_which_the_corrections_eV": {"for_images": 0.0, "to_the_densest_mesh": -0.064}, "r²SCAN": {"their_sites'_distance_Å": 3.15, "shared_neighbours": 4, "change_in_relaxation_volume_Å³": 0.1, "host's_largest_move_Å": 0.05, "Al": {"neighbours_Å": "4 Mo at 2.70, 4 Mo at 2.85, 1 Mo at 2.99", "off_its_site_Å": 0.14, "Bader_charge": 1.02}, "Cl": {"neighbours_Å": "4 Mo at 2.51", "off_its_site_Å": 0.45, "Bader_charge": -0.82}}}, {"distance_Å": 3.07, "binding_energy_eV": {"r²SCAN": -0.059, "PBEsol": -0.059, "RPBE": -0.062}, "of_which_the_corrections_eV": {"for_images": 0.0, "to_the_densest_mesh": -0.068}, "r²SCAN": {"their_sites'_distance_Å": 2.73, "shared_neighbours": 0, "change_in_relaxation_volume_Å³": 0.8, "host's_largest_move_Å": 0.08, "Al": {"neighbours_Å": "3 Mo at 2.75, 1 Mo at 2.76, 1 Mo at 2.77, 2 Mo at 2.79", "off_its_site_Å": 0.01, "Bader_charge": 0.9}, "Cl": {"neighbours_Å": "1 Mo at 2.45, 2 Mo at 2.49, 1 Mo at 2.51, 1 Mo at 2.74", "off_its_site_Å": 0.49, "Bader_charge": -0.8}}}, {"distance_Å": 3.23, "binding_energy_eV": {"r²SCAN": -0.095, "PBEsol": -0.082, "RPBE": -0.089}, "of_which_the_corrections_eV": {"for_images": 0.0, "to_the_densest_mesh": -0.056}, "r²SCAN": {"their_sites'_distance_Å": 3.15, "shared_neighbours": 2, "change_in_relaxation_volume_Å³": 0.5, "host's_largest_move_Å": 0.08, "Al": {"neighbours_Å": "2 Mo at 2.72, 2 Mo at 2.75, 4 Mo at 2.81, 1 Mo at 3.06", "off_its_site_Å": 0.07, "Bader_charge": 0.99}, "Cl": {"neighbours_Å": "2 Mo at 2.49, 2 Mo at 2.51, 1 Mo at 2.77", "off_its_site_Å": 0.46, "Bader_charge": -0.79}}}, {"distance_Å": 4.15, "binding_energy_eV": {"r²SCAN": 0.027, "PBEsol": 0.036, "RPBE": 0.015}, "of_which_the_corrections_eV": {"for_images": -0.001, "to_the_densest_mesh": -0.053}, "r²SCAN": {"their_sites'_distance_Å": 4.46, "shared_neighbours": 2, "change_in_relaxation_volume_Å³": -0.1, "host's_largest_move_Å": 0.1, "Al": {"neighbours_Å": "2 Mo at 2.76, 6 Mo at 2.77", "off_its_site_Å": 0.01, "Bader_charge": 1.05}, "Cl": {"neighbours_Å": "2 Mo at 2.49, 2 Mo at 2.51, 1 Mo at 2.80", "off_its_site_Å": 0.44, "Bader_charge": -0.79}}}, {"distance_Å": 5.13, "binding_energy_eV": {"r²SCAN": -0.012, "PBEsol": -0.007, "RPBE": -0.017}, "of_which_the_corrections_eV": {"for_images": -0.001, "to_the_densest_mesh": -0.055}, "r²SCAN": {"their_sites'_distance_Å": 5.23, "shared_neighbours": 0, "change_in_relaxation_volume_Å³": 0.0, "host's_largest_move_Å": 0.08, "Al": {"neighbours_Å": "7 Mo at 2.76, 1 Mo at 2.77, 1 Mo at 3.10", "off_its_site_Å": 0.01, "Bader_charge": 1.05}, "Cl": {"neighbours_Å": "1 Mo at 2.49, 1 Mo at 2.52, 1 Mo at 2.54, 1 Mo at 2.55, 1 Mo at 2.82", "off_its_site_Å": 0.41, "Bader_charge": -0.79}}}], "greatest_binding_energy_of_these_eV": {"r²SCAN": 0.027, "PBEsol": 0.036, "RPBE": 0.015}, "the_methods'_agreement": {"the_closest_form": "repels in r²SCAN and RPBE; is within 0.02 eV of no binding in PBEsol", "each_method's_lowest_form": "attracts in r²SCAN and PBEsol; is within 0.02 eV of no binding in RPBE", "methods_that_prefer_another_form_than_r²SCAN's_by_over_0.02_eV": "none"}, "pairing_constant": {"about": "The number of pairs over the product of the lone guests' numbers, all three counted per host atom, in a dilute solution at equilibrium. It's summed over the listed forms that bind, each by its number of orientations, and has no vibrational or magnetic entropy, so it's good only to an order of magnitude at best. It's less sure where a lone guest rattles on its site, as F does in Cu, whose 24 orientations could as well count as one. The guests may not move fast enough to reach it.", "log10_at_100_°C": {"r²SCAN": 1.0, "PBEsol": 1.1, "RPBE": 0.8}, "log10_at_400_°C": {"r²SCAN": 0.8, "PBEsol": 0.9, "RPBE": 0.7}}, "atoms_near_r²SCAN's_lowest_pair_Å": "Al 0.00 0.00 0.00; Cl -2.71 -3.14 0.00; Mo -1.60 -1.59 1.60; Mo -1.60 -1.59 -1.60; Mo -1.58 -4.73 1.58; Mo -1.58 -4.73 -1.58; Mo -1.58 1.60 1.60; Mo -1.58 1.60 -1.60; Mo 1.60 1.60 1.59; Mo 1.60 -1.59 -1.60; Mo 1.60 -1.59 1.60; Mo 1.60 1.60 -1.59; Mo 0.09 -3.11 0.00; Mo -4.73 -1.56 1.60; Mo -4.73 -1.56 -1.60; Mo -4.73 -4.75 1.59; Mo -4.73 -4.75 -1.59; Mo 0.00 3.12 0.00; Mo 0.00 0.00 3.12; Mo 0.00 0.00 -3.12; Mo 3.12 0.00 0.00; Mo -3.14 0.05 0.00; Mo -3.17 -3.15 3.20; Mo -3.17 -3.15 -3.20; Mo -3.18 -6.35 0.00", "doubts": ["Some of these results are doubtful; see the notes after them."], "notes_on_the_results": {"doubts": ["At 2.85, 3.07, 3.23, 4.15 and 5.13 Å, the correction to the densest mesh is over half the size of r²SCAN's binding energy, and a denser one could change it again. The methods share that correction, so their agreement doesn't test it."]}, "run_times": ["a reference's energy against its size, by r²SCAN in VASP (1 atoms): 62 s on 32 vCPUs (AMD EPYC).", "a reference's energy against its size, by PBEsol in VASP (1 atoms): 46 s on 32 vCPUs (AMD EPYC).", "a reference's energy against its size, by RPBE in VASP (1 atoms): 48 s on 32 vCPUs (AMD EPYC).", "a relaxation by r²SCAN at the quick settings, in VASP, 13 runs (108 to 109 atoms): 2,053 to 25,025 s each on 32 vCPUs (AMD EPYC, Intel Xeon).", "the strained host, for its stiffness, by r²SCAN in VASP, 6 runs (1 atoms): 311 to 1,766 s each on 32 vCPUs (AMD EPYC).", "tests of the perfect cell for a distortion and a moment, by r²SCAN in VASP (108 atoms): 12,443 s on 32 vCPUs (AMD EPYC).", "a single point by r²SCAN at the final settings, and on a denser mesh with its density held, in VASP, 10 runs (108 to 109 atoms): 3,235 to 23,131 s each on 32 vCPUs (AMD EPYC, Intel Xeon).", "a search with the learned potential PET-MAD, 6 runs: 39 to 140 s each on 8 vCPUs (AMD EPYC).", "a single point by PBEsol at the final settings, in VASP, 8 runs (108 atoms): 824 to 2,377 s each on 32 vCPUs (AMD EPYC, Intel Xeon).", "a single point by RPBE at the final settings, in VASP, 8 runs (108 atoms): 578 to 3,830 s each on 32 vCPUs (AMD EPYC, Intel Xeon)."]}